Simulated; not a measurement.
{"formula": "Rb2YAcO4", "space_group": "P2/m", "property": "orbital make-up of the electronic states", "method": {"name": "r²SCAN, with Löwdin's projections of the states", "program": "our DFT code", "known_error": "In our tests on 61 crystals, our DFT code and VASP agreed within 0.05 eV on a centre and 1 point on a share nine times in ten, but another choice of orbitals often changes a share by 10 to 60% of itself, and typically moves a centre by 0.1 eV, or by 0.3 for an early metal's d and 0.7 for a metal's p."}, "notes": ["Our DFT code projects the states on free atoms' orbitals, made orthogonal by Löwdin's method, and our own script averages over energy, so counts and shares are approximate.", "A shell's centre is the mean energy of the middle 80% of its filled states, over all its element's atoms, and its marks are the means around their 10% and 90% points. Its count includes its share of the bonds, so a formally empty shell has one too.", "What a shell has below the lowest energy that is counted, as in the 2s bands of N, O and F, is left out, so its count can be short.", "Energies are from the valence-band top, and states are counted down to −12 eV, or −17 for Rb 4p. A shell may have gaps between its marks, so its centre is a mean and needn't be a level. Weight in a distant band can pull a mark far out, and the centre too.", "The shares of the highest filled and the lowest empty state are means over any states that are degenerate with them. Those within 0.3 eV can differ, since a flatter band nearby can outweigh that state.", "The d shells of Y and Ac are wide enough to take in part of the neighbours' states, so their weight in the filled states can be too high.", "The f shell of Ac is empty in the free atom, so its count is mixed in from other states, and its weight in the filled states depends much on the projection.", "These states are calculated without spin–orbit coupling, which would split Rb 4p.", "The remaining notes are on the crystal's structure and ground state.", "The gap in r²SCAN is typically 20 to 30% too narrow, by our tests.", "With spin–orbit coupling a gap in r²SCAN is usually too narrow, so it needn't be nearer the real one than the gap without."], "caution": "Some of these results are doubtful; see the notes after them.", "values": {"filled_shells": {"Rb 4p": {"electrons_per_atom": 5.9, "centre_eV": -10.56, "lower_mark_eV": -11.3, "upper_mark_eV": -9.9}, "Y 4d": {"electrons_per_atom": 1.2, "centre_eV": -1.83, "lower_mark_eV": -2.9, "upper_mark_eV": -0.8}, "Ac 6d": {"electrons_per_atom": 1.2, "centre_eV": -1.95, "lower_mark_eV": -3.9, "upper_mark_eV": -1.1}, "Ac 5f": {"electrons_per_atom": 0.5, "centre_eV": -1.35, "lower_mark_eV": -4.3, "upper_mark_eV": -0.6}, "O 2p": {"electrons_per_atom": 5.0, "centre_eV": -1.4, "lower_mark_eV": -2.3, "upper_mark_eV": -0.5}}, "shares_within_0.3_eV_of_the_valence_band_top_percent": {"O 2p": 88, "Y 4d": 2, "Ac 5f": 1, "Ac 6d": 1, "the rest": 9}, "shares_within_0.3_eV_of_the_conduction_band_bottom_percent": {"Ac 6d": 36, "Y 4d": 8, "O 2p": 5, "Ac 5f": 1, "the rest": 49}, "shares_of_the_highest_filled_state_percent": {"O 2p": 90, "Ac 5f": 1, "the rest": 9}, "shares_of_the_lowest_empty_state_percent": {"Ac 6d": 22, "Y 4d": 8, "O 2p": 6, "the rest": 64}}, "structure": {"cell": {"a": 6.392, "b": 3.671, "c": 6.885, "beta": 108}, "sites": [["Rb", "1a", 0, 0, 0], ["Rb", "1e", 0.5, 0.5, 0], ["Y", "1f", 0, 0.5, 0.5], ["Ac", "1g", 0.5, 0, 0.5], ["O", "2m", 0.21, 0, 0.6791], ["O", "2n", 0.249, 0.5, 0.3174]], "relaxed_in": "r²SCAN", "starting_structure": "a calculated one from the Alexandria database"}, "ground_state": {"method": "r²SCAN", "program": "our DFT code", "energy_above_hull_meV_per_atom": 40, "magnetic_order": "none"}, "notes_on_the_results": {"notes": ["The highest energy at which Rb 4p holds most of the states is −9.81 eV, and the next band begins 6.85 eV above that.", "The rest of the states lies in shells that aren't named, such as most elements' outer s, or in no orbital, as between the atoms. At the conduction-band bottom it is so large that the named shells are a poor description. Most metals' empty p shells aren't projected on, so their neighbours' counts and shares take in part of that weight."]}, "run_times": {"this_property": ["Our DFT code, r²SCAN single point with density of states (8 atoms, 112 k-points, 1,215-point k-mesh for the density of states): 19 s on 16 vCPUs (Intel Xeon)."]}}